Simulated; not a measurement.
{"formula": "PdV4S8", "space_group": "I-4m2", "property": "plasma frequency and Fermi velocity", "method": {"name": "r²SCAN", "program": "The DFT code and BoltzTraP2 26.3.1", "known_error": "In our tests on 28 metals, its plasma frequencies missed the measured ones by 13% in the median and were mostly too high, most of all in the magnets Fe and FeSn, at 1.7 and 2.6 times the measured."}, "notes": ["BoltzTraP2 interpolated the bands from 102 irreducible k-points. The sums over the Fermi surface are at 300 K, without spin–orbit coupling. The plasma frequency is Drude's, unscreened. All electrons are taken to have one mean free path λ, which isn't calculated. Correlations that make electrons heavier are left out.", "These are the figures of the magnetic order that is given, and can change much with that order.", "The remaining notes are on the crystal's structure and ground state.", "Without a U, r²SCAN can turn an insulating sulfide or selenide with moments into a metal, as r²SCAN did GaV₄S₈ in our tests, though most such metals had no gap in HSE06 either.", "r²SCAN can give a metal moments that are too large, or that the real one lacks, and can choose the wrong order."], "values": {"plasma_frequency_eV": 1.29, "rms_fermi_velocity_1e5_m_per_s": 2.6, "resistivity_times_mean_free_path_1e-16_ohm_m2": 90.7, "lowest_plasma_frequency_eV": 1.21, "highest_plasma_frequency_eV": 1.32, "resistivity_times_mean_free_path_along_best_axis_1e-16_ohm_m2": 86.7, "resistivity_times_mean_free_path_along_worst_axis_1e-16_ohm_m2": 99.7, "spin_polarisation_of_current_percent": -68}, "structure": {"cell": {"a": 7.156, "c": 8.977}, "sites": [["Pd", "2a", 0, 0, 0], ["V", "8i", 0.2202, 0, 0.3852], ["S", "8i", 0.2371, 0, 0.642], ["S", "8i", 0.2915, 0, 0.1154]], "relaxed_in": "r²SCAN", "starting_structure": "a calculated one from the Alexandria database"}, "ground_state": {"method": "r²SCAN", "program": "dft", "energy_above_hull_meV_per_atom": 60, "magnetic_order": "ferromagnetic", "kind_of_order_is_decided_in_this_method": false}, "notes_on_the_results": {"notes": ["The plasma frequency is 1.32 eV in the ab plane and 1.21 along c, with a root mean square of 1.29.", "The resistivity times λ is 86.7 × 10⁻¹⁶ Ω m² in the ab plane and 99.7 along c, with a harmonic mean of 90.7.", "The mean plasma frequency is 0.52 eV for the majority spin and 1.18 eV for the minority spin, which add in squares. In these sums the two spins have 0.09 and 0.08 states per eV and atom, with root-mean-square velocities of 1.45 and 3.42 × 10⁵ m/s. With one relaxation time, the current's spin polarisation is 68%, in favour of the minority spin.", "The remaining notes are on the crystal's structure and ground state.", "The starting structure has space group F-43m with 13 atoms in the primitive cell.", "Another structure of this formula, one built by analogy in space group P-1, lies 29 meV per atom below the crystal.", "The search for the ground state also went on from the structure and moments of another calculation of this crystal, which had ended lower than its usual starts, and whose times aren't counted here. That calculation began from its own structure, in space group I-4m2, which may have been a measured one."]}, "run_times": {"this_property": ["r²SCAN single point with band energies, 3 runs (13 atoms, 384 k-points, spin-polarised): from 92 s (bands at 40 k-points) to 4.1 min (bands at 320 k-points) on 4 vCPUs (Intel Xeon), summing to 7.8 min.", "BoltzTraP2, band interpolation and Boltzmann transport, 2 runs (13 atoms, 11 bands): 3 s (40 irreducible k-points) and 5 s (102 irreducible k-points) on 4 vCPUs (Intel Xeon).", "Together these used 32 vCPU-minutes."]}}